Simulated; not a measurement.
{"formula": "BaFe(AsO4)2", "space_group": "C2/m", "property": "magnetic ordering temperature, exchange couplings and magnons", "method": {"name": "r²SCAN+U (U = 2.5 eV on Fe) fit to collinear orders' energies, with a classical Monte Carlo", "program": "The DFT code and UppASD 6.0.2", "known_error": "On oxides and fluorides with a U it was mostly too low, and came within a quarter of the measured ordering temperature for 7 of 9 in our first test but only 1 of 11 in a second, where it gave 0.1 to 2 times the measured one, and it was far too high for a ferromagnetic iodide."}, "notes": ["These values belong to the calculated collinear order, which may well not be the real one, and another order would have others.", "The couplings are from the energies of collinear orders, with the relaxed crystal held. 10 runs were made, in cells of up to 24 atoms. The k-meshes have 54 to 72 points.", "The model leaves out anisotropy, which can hold a collinear order against a small gain.", "The Curie–Weiss temperature is much rougher than an ordering temperature, and can have the wrong sign where couplings compete.", "A coupling's neighbours are the number of such pairs that an atom of its first site has, on average.", "With the same couplings, quantum spins S would have mean-field and Curie–Weiss temperatures (S + 1)/S times as large as these classical ones.", "With a U the couplings and magnons may still be too strong. Classical spins order too low, which can hide that in the temperature.", "The remaining notes are on the crystal's structure and ground state.", "In our tests on oxides, the gap in r²SCAN with a U missed measured ones by 0.5 eV on average, and was about as often too wide as too narrow.", "r²SCAN+U can choose the wrong magnetic order, or give one to a crystal that really has none."], "caution": "Some of these results are doubtful; see the notes after them.", "values": {"neel_temperature_K": null, "mean_field_temperature_K": null, "curie_weiss_temperature_K": -47, "model_keeps_the_order": false, "magnon_bandwidth_meV": null, "mean_spins_with_what_they_induce_μB": {"Fe": 4.0}, "chief_couplings": [{"pair": "Fe–Fe", "distance_Å": 4.83, "neighbours": 4, "spins": "half opposed", "J_meV": -0.77}, {"pair": "Fe–Fe", "distance_Å": 5.46, "neighbours": 2, "spins": "opposed", "J_meV": -4.54}, {"pair": "Fe–Fe", "distance_Å": 8.84, "neighbours": 4, "spins": "half opposed", "J_meV": 0.03}]}, "structure": {"cell": {"a": 7.966, "b": 5.458, "c": 7.868, "beta": 96.43}, "sites": [["Ba", "2a", 0, 0, 0], ["Fe", "2c", 0, 0, 0.5], ["As", "4i", 0.3781, 0, 0.7026], ["O", "4i", 0.2302, 0, 0.5268], ["O", "4i", 0.3148, 0, 0.8967], ["O", "8j", 0.0009, 0.247, 0.3134]], "relaxed_in": "r²SCAN+U (U = 2.5 eV on Fe)", "starting_structure": "a calculated one, made by putting other elements into a structure from the Materials Project or the Crystallography Open Database and relaxing it with the learned potential PET-OMat"}, "ground_state": {"method": "r²SCAN+U", "program": "dft", "energy_above_hull_meV_per_atom": 65, "magnetic_order": "antiferromagnetic"}, "notes_on_the_results": {"notes": ["They are fitted to E = −Σ J e·e over pairs of unit vectors, so a positive J favours parallel spins. There are 4 couplings, out to 8.8 Å, which take in those of longer bonds. Of the couplings, 1 is too small to tell from none, and taken as none. The fit has no separate term for one bond within that reach. The fit misses the energies by 0.02 meV per spin, where those energies span 11 meV per spin.", "All of one atom's couplings add up to: Fe +9.09 meV. In such a sum each counts as positive where it favours this order. In the model, parallel spins lie 11 meV per spin above this order, with the structure held.", "Cooled in UppASD, the model ends in a spiral or canted state, 0.07 meV per spin below this order. That gain is 1.5% of the cooled state's energy. In that state the Fe–Fe pairs at 4.83 Å that are parallel in this order have a mean cosine of −0.06, and the Fe–Fe pairs at 4.83 Å that are opposed in this order have a mean cosine of −0.13.", "In a classical Monte Carlo (UppASD) the cooled state orders at 3.9 K, against 36 K in mean field. Since that state isn't the collinear order that was calculated, neither of its temperatures is given as a value. In one direction its order has next to no stiffness, since its layers or chains are hardly coupled or since couplings cancel, and a lone layer or chain of such spins never quite orders. So the Monte Carlo's figure is only an estimate: the temperature at which the order spreads across the finite sample that was simulated, or across one of its layers. Whether and where the real crystal orders would depend on its anisotropy and on quantum fluctuations, which are left out."]}, "run_times": {"this_property": ["r²SCAN+U single point, 10 runs (24 atoms, spin-polarised): from 14 s (72 k-points) to 18 s (54 k-points) on 16 vCPUs (AMD EPYC), summing to 2.6 min.", "UppASD, classical Heisenberg Monte Carlo temperature scan with the model's ground state (2 spins and 10 couplings per cell, supercells of some thousands of spins): 38 s on 16 vCPUs (AMD EPYC).", "Together these used 52 vCPU-minutes."]}}